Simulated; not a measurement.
{"formula": "InAl3Sb4", "space_group": "P-43m", "property": "lattice thermal conductivity", "of": {"temperature_K": 300}, "method": {"name": "the phonons' Boltzmann equation with three-phonon, four-phonon and isotope scattering, and wave-like tunnelling between branches, on forces from r²SCAN+rVV10", "program": "The DFT code, phono3py 4.13 and FourPhonon 1.3, with our own scripts for the force constants", "known_error": "In our test of r²SCAN near 300 K on 44 crystals that are bonded in three dimensions, it lay typically 13% above single crystals' measured values and 50% above polycrystals', and one in ten was off by a factor of 2."}, "notes": ["The conductivity is the ordered model's. Scattering by disorder is left out, so the disordered alloy's may be several times lower, above all where it mixes unlike masses.", "The conductivity is a mean over directions, for the perfect lattice as it is at 0 K, whether or not that survives to this temperature.", "The force constants were fitted to the forces in 78 randomly displaced supercells, with Born charges found by perturbation theory with r²SCAN.", "The strongest bonds set the cubic forces' share, which says little of a loosely held atom.", "The carriers' medians are weighted by the heat that each mode carries, and that of the free path needn't be the product of the other two. These medians follow whichever modes still carry the heat, so more scattering can raise them.", "Branches are counted from the lowest at each wavevector.", "The phonons' mesh has 1,331 wavevectors, and a listed mode's share of the heat is that of all its equivalent wavevectors together. The modes nearest Γ also stand for the longer waves that the mesh misses, so their shares, and those of the lowest frequencies, depend on the mesh. The four-phonon rates are sampled at random, so the lifetime and share of a mode that is scattered mostly that way can be far off.", "Tunnelling between branches is in the conductivity, and is left out of the shares of the heat and of the medians. Tunnelling isn't calculated again for any figure in grains, with one isotope or without four-phonon scattering.", "The grains' walls are taken to scatter every phonon.", "Wavevectors q are in the reciprocal axes of the conventional cell.", "The values leave out spin–orbit coupling.", "The remaining notes are on the crystal's structure and ground state.", "Without spin–orbit coupling, a narrow gap in r²SCAN+rVV10 of a compound of Sb, Te, Hg or Tl can be too wide as well as too narrow.", "With spin–orbit coupling a gap in r²SCAN+rVV10 is usually too narrow, so it needn't be nearer the real one than the gap without."], "structure": {"cell": {"a": 6.245}, "sites": [["In", "1a", 0, 0, 0], ["Al", "3c", 0, 0.5, 0.5], ["Sb", "4e", 0.2582, 0.2582, 0.2582]], "relaxed_in": "r²SCAN+rVV10", "starting_structure": "an ordered model of a disordered alloy, made by putting other elements into a structure from the Materials Project or the Crystallography Open Database and relaxing it with the learned potential PET-OMat"}, "values": {"conductivity_W_per_m_K": 21, "isotopically_pure_conductivity_W_per_m_K": 21, "conductivity_in_100_nm_grains_W_per_m_K": 7.7, "lattice_thermal_diffusivity_mm2_per_s": 17, "isochoric_heat_capacity_MJ_per_m3_K": 1.26, "heat_carriers": {"median_free_path_nm": 280, "median_speed_km_per_s": 2.2, "median_lifetime_ps": 110, "percent_of_heat_capacity_that_carries_half_the_heat": 1.3}, "frequency_below_which_heat_is_carried_cm-1": {"50%": 39, "90%": 90}, "percent_of_heat_by_frequency_cm-1": {"0 to 20": 15, "20 to 40": 38, "40 to 60": 18, "60 to 80": 14, "80 to 100": 7, "100 to 120": 3, "over 120": 5}, "percent_of_heat_by_branch": {"1": 25, "2": 24, "3": 19, "4": 2, "5": 3, "6": 5, "7 to 24": 21}, "modes_that_carry_the_most_heat": [{"branch": 3, "at": "q = (1/11, 1/11, 0)", "equivalent_wavevectors": 12, "frequency_cm-1": 31, "speed_km_per_s": 4.2, "lifetime_ps": 290, "percent_of_heat": 6.0}, {"branch": 3, "at": "q = (1/11, 0, 0)", "equivalent_wavevectors": 6, "frequency_cm-1": 20, "speed_km_per_s": 4.1, "lifetime_ps": 450, "percent_of_heat": 5.2}, {"branch": 1, "at": "q = (1/11, 0, 0)", "equivalent_wavevectors": 6, "frequency_cm-1": 13, "speed_km_per_s": 2.7, "lifetime_ps": 700, "percent_of_heat": 3.4}, {"branch": 2, "at": "q = (1/11, 0, 0)", "equivalent_wavevectors": 6, "frequency_cm-1": 13, "speed_km_per_s": 2.7, "lifetime_ps": 700, "percent_of_heat": 3.4}, {"branch": 1, "at": "q = (2/11, 1/11, 0)", "equivalent_wavevectors": 24, "frequency_cm-1": 24, "speed_km_per_s": 2.4, "lifetime_ps": 290, "percent_of_heat": 3.1}, {"branch": 1, "at": "q = (1/11, 1/11, 0)", "equivalent_wavevectors": 12, "frequency_cm-1": 13, "speed_km_per_s": 2.0, "lifetime_ps": 610, "percent_of_heat": 2.7}, {"branch": 2, "at": "q = (1/11, 1/11, 0)", "equivalent_wavevectors": 12, "frequency_cm-1": 19, "speed_km_per_s": 2.7, "lifetime_ps": 300, "percent_of_heat": 2.6}, {"branch": 2, "at": "q = (2/11, 1/11, 0)", "equivalent_wavevectors": 24, "frequency_cm-1": 29, "speed_km_per_s": 2.4, "lifetime_ps": 230, "percent_of_heat": 2.5}], "heat_capacity_weighted_anharmonic_linewidth_percent_of_frequency": 0.35, "cubic_forces_at_classical_thermal_displacements_percent_of_harmonic": 17, "four_phonon_percent_of_heat_carrying_phonons_scattering": 16, "tunnelling_percent_of_conductivity": 1}, "ground_state": {"method": "r²SCAN+rVV10", "program": "dft", "energy_above_hull_meV_per_atom": 6, "magnetic_order": "none"}, "notes_on_the_results": {"notes": ["The conductivity would be 28% higher without four-phonon scattering, and 1% lower in the relaxation-time approximation.", "Our own correction for the longest sound waves, which phono3py's mesh samples poorly, gives 11% of the conductivity.", "A separate calculation of its harmonic spectrum, by frozen waves, found no imaginary mode at its own wavevectors."]}, "run_times": {"this_property": ["Drawing of randomly displaced supercells: 1 s on 4 vCPUs (AMD EPYC).", "r²SCAN+rVV10 single point, 70 runs: from 5 s (40 atoms, 4 k-points) to 17 s (40 atoms, 18 k-points) on 16 vCPUs, summing to 10 min.", "r²SCAN+rVV10 single point, 12 runs (24 atoms): from 11 s to 17 s (both of those: 2×2×2 k-mesh) on 4 vCPUs (AMD EPYC), summing to 2.8 min.", "r²SCAN DFPT permittivity and Born charges with their ground state (8 atoms, 5×5×5 k-mesh, 7×7×7 k-mesh for the density and further k-points of its own for the field's response): 26 s on 16 vCPUs (AMD EPYC).", "phono3py and FourPhonon, phonon Boltzmann transport with three-phonon scattering and randomly sampled four-phonon processes, after a fit of force constants to given forces (8 atoms, 1,331 three-phonon q-points): 65 s on 16 vCPUs (Intel Xeon).", "Together these used 3.3 vCPU-hours."]}}